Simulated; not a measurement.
{"formula": "K6AgSn2", "space_group": "R-3m", "property": "band gap", "method": {"name": "HSE06, without phonons or spin–orbit coupling", "program": "dft", "known_error": "In our tests HSE06 and r²SCAN disagreed on which magnets are half-metals, as on Co₂MnSi and Co₂FeSi, and we have no test of one spin's gap against measurement."}, "notes": ["HSE06 exaggerates a metal's splitting of the spins, and can make a half-metal of one that really has no such gap, or no moments."], "caution": "The crystal's structure or ground state is in some doubt; see the notes after the results.", "values": {"band_gap_eV": 0.0, "gap_of_one_spin_eV": 0.32, "sizes_of_the_largest_moments_within_atomic_spheres_μB": {"Sn": 0.12}}, "structure": {"cell": {"a": 6.178, "c": 33.215}, "sites": [["K", "6c", 0, 0, 0.192], ["K", "6c", 0, 0, 0.3047], ["K", "6c", 0, 0, 0.4221], ["Ag", "3a", 0, 0, 0], ["Sn", "6c", 0, 0, 0.0818]], "relaxed_in": "r²SCAN", "starting_structure": "a calculated one from the Alexandria database"}, "ground_state": {"method": "r²SCAN", "program": "dft", "energy_above_hull_meV_per_atom": 13, "band_gap_eV": 0.0, "band_gap_with_spin_orbit_eV": 0.0, "magnetic_order": "ferromagnetic", "kind_of_order_is_decided_in_this_method": false}, "notes_on_the_results": {"notes": ["It is a half-metal in HSE06: the majority spin has a gap of 0.32 eV, with the Fermi level about 0.2 eV above the gap's lower edge.", "In r²SCAN it is a half-metal too.", "The remaining notes are on the crystal's structure and ground state.", "The magnetic order is undecided, since a rougher run with opposed spins, which are slight within the atomic spheres, ended near or below parallel spins and wasn't followed up. DFT often gives a metal weak moments that the real one lacks, so this one's may not be real."]}, "run_times": {"this_property": ["HSE06 single point with band energies (9 atoms, 49 k-points, bands at 8 k-points, spin-polarised): 34 s on 16 vCPUs (AMD EPYC)."]}}